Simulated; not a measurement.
{"formula": "BaCoV2O8", "space_group": "P-3", "property": "refractive index and optical absorption", "method": {"name": "r²SCAN+U by independent particles, moved to HSE06's gap, without excitons, local fields, phonons or spin–orbit coupling", "program": "dft", "known_error": "We have no test on magnets, and in our tests on 54 other crystals with direct gaps over 1.2 eV, it missed the refractive index measured below the gap by 3% on average."}, "notes": ["In a magnet one shift for all transitions is crude, and those within an ion's own shell, which colour many such crystals, are missing.", "The onsets share the error of HSE06's gap. In our tests on 44 magnetic insulators of 3d metals, HSE06 missed the measured gap, mostly an edge of absorption, by 0.7 eV on average, and was usually too wide.", "The remaining notes are on the crystal's structure and ground state.", "In our tests on oxides, the gap in r²SCAN with a U missed measured ones by 0.5 eV on average, and was about as often too wide as too narrow.", "r²SCAN+U can choose the wrong magnetic order, or give one to a crystal that really has none."], "caution": "The crystal's structure or ground state is in some doubt; see the notes after the results.", "structure": {"cell": {"a": 5.106, "c": 7.211}, "sites": [["Ba", "1a", 0, 0, 0], ["Co", "1b", 0, 0, 0.5], ["V", "2d", "1/3", "2/3", 0.2891], ["O", "2d", "1/3", "2/3", 0.0595], ["O", "6g", 0.0417, 0.31, 0.3477]], "relaxed_in": "r²SCAN+U (U = 2.3 eV on Co and 1 eV on V)", "starting_structure": "a calculated one from the Alexandria database"}, "values": {"refractive_index_at_long_wavelengths": 2.26, "electronic_permittivity": 5.09, "refractive_index_at_589_nm": 2.42, "refractive_index_at_589_nm_by_polarisation": {"across c": 2.44, "along c": 2.38}, "birefringence_at_long_wavelengths": 0.035, "birefringence_at_589_nm": 0.061, "abbe_number": 7.6, "onset_of_direct_absorption_at_1_per_μm_eV": 2.8, "onset_above_band_gap_eV": 0.06, "onset_of_direct_absorption_at_10_per_μm_eV": 3.04, "direct_absorption_at_589_nm_per_μm": 0, "efficiency_of_an_ideal_solar_cell_0.5_μm_thick_by_direct_absorption_percent": 7.0}, "ground_state": {"method": "r²SCAN+U", "program": "dft", "energy_above_hull_meV_per_atom": 83, "magnetic_order": "ferromagnetic", "kind_of_order_is_decided_in_this_method": false}, "notes_on_the_results": {"notes": ["Every transition is moved up by 1.10 eV, which makes the least direct gap 2.78 eV, as in HSE06. The band gap in HSE06 is 2.74 eV, and without phonons nothing is absorbed between the two.", "The transition across r²SCAN+U's least direct gap, at L, is forbidden or nearly so: its Kane energy 2|p|²/m is under 0.01 eV. No transition at that point up to 3.0 eV higher has a mean Kane energy of 1 eV.", "The polarisations' onsets lie close together: their spread, from where one reaches 1 per μm to where all do, is 0.05 eV.", "Up to 10 eV, the mean ε₂, smoothed by 0.1 eV, has peaks of 5.0 at 3.5 eV, 4.8 at 5.6 eV, 7.3 at 7.1 eV and 5.7 at 9.5 eV.", "Sunlight (AM1.5G) offers 3.6 mA/cm² above the band gap of 2.74 eV, of which a film 500 nm thick on a mirror, with no reflection at its front, absorbs 3.1. With only the radiative loss of a perfect absorber with that gap, a film's efficiency would be 7.0%.", "The remaining notes are on the crystal's structure and ground state.", "The magnetic order is undecided, since the lowest states are too close to rank with confidence."]}, "run_times": {"this_property": ["HSE06 single point with band energies (12 atoms, 48 k-points, bands at 2 k-points, spin-polarised): 36 s on 16 vCPUs (AMD EPYC).", "r²SCAN+U single point with independent-particle optics (12 atoms, 288 k-points, 107 bands, k·p interpolation between the k-points, spin-polarised): 46 s on 16 vCPUs (AMD EPYC).", "r²SCAN+U single point with independent-particle optics (12 atoms, 288 k-points, 1 k-point for the optics, 38 empty bands, spin-polarised): 32 s on 16 vCPUs (AMD EPYC).", "Together these used 30 vCPU-minutes."]}}